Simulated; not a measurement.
{"title": "β-hydride elimination, on α-cristobalite SiO₂(101) with 4.9 single silanols per nm²: first AlEt₃ monomer binds at O–H and loses Et as C₂H₆; and in this step the grafted group's Et gives a hydrogen to the central atom and leaves", "sort": "β-hydride elimination", "process": "Steps of this sort occur in a precursor's thermal decomposition, as in chemical vapour deposition. These molecules and this surface are one of many combinations that were calculated for comparison, and need not be a working process.", "equation": "O–AlEt₂* → O–AlHEt* + CH₂=CH₂", "notation": "A star marks what is bound to the surface. The atoms before a grafted atom count the surface's hydrogens that its ligands have taken, and it may be bonded to more. Et is ethyl.", "surface": "α-cristobalite SiO₂(101) with 4.9 single silanols per nm², carrying the product of O–H* + AlEt₃ → O–AlEt₂* + C₂H₆. Its Al atom is bonded to one O and one OH of the face's own", "molecules": ["AlEt₃, triethylaluminium"], "series": [{"series": "on α-cristobalite SiO₂(101) with 4.9 single silanols per nm²: first MEt₃ binds at O–H and loses Et as C₂H₆; and in this step the grafted group's Et gives a hydrogen to the central atom and leaves", "what_changes": "the central atom M", "here": "Al"}, {"series": "on α-cristobalite SiO₂(101) with 4.9 single silanols per nm²: first AlL₃ binds at O–H and loses L as HL; and in this step the grafted group's L gives a hydrogen to the central atom and leaves", "what_changes": "the ligand L", "here": "Et"}, {"series": "on α-cristobalite SiO₂(101) with 4.9 single silanols per nm²: first a precursor of Al binds at O–H and loses Et as C₂H₆; and in this step the grafted group's Et gives a hydrogen to the central atom and leaves", "what_changes": "the rest of the precursor", "here": "AlEt₃ monomer"}], "method": {"slab": "The slab was cut from the bulk crystal, with two sheets of tetrahedra. Its lowest layers are held at the bulk's places, and their cut bonds are capped with H. Its top was annealed with the learned potential PET-MAD-S 1.6, and r²SCAN+rVV10 then chose among several forms. The cell has r²SCAN+rVV10's own lattice constants. For this record DFT relaxed all but the 40 held atoms of the slab's 126 (AlSi₃₂C₄H₂₅O₆₄), in a periodic cell of 12.86 by 12.86 Å at 99° (1.63 nm²) that is 25 Å high.", "dft": "Plane-wave PAW DFT in our DFT code, with a cutoff of 540 eV (around which the plane waves fade out), the Γ point alone, Gaussian smearing of 0.01 eV and a dipole correction. Each gas is one molecule in a box, at the same cutoff. Structures were converged on r²SCAN+rVV10's own forces, to 0.03 eV/Å unless a doubt says otherwise, by our optimiser, in which a learned potential only chooses the next point. Each energy is then a single point with a search for lower electronic states, magnetic ones included. The values in HSE06-D3(BJ), rev-vdW-DF2, RPBE and ωB97M-V are such single points on r²SCAN+rVV10's structures, and not those methods' own minima or saddles. RPBE has no dispersion term, so can put a state that dispersion binds, as it does a large adsorbed molecule, far too high.", "search": "Paths were searched with the potential PET-MAD (PET-MAD-S 1.6, learned from r²SCAN without spin), with D3(BJ) added. From 2 choices of reacting atoms it relaxed 160 poses with the bonds half made, tried to climb from 32 of them to saddles, and drove the bonds from 20 other starts, and found 21 paths, repeats included. A second learned potential made 146 further searches for saddles. The path that is given began as the second potential's proposal. 7 of the lowest paths were then tried in DFT. The record gives one that runs downhill from the gas if there is one, and otherwise the lowest, preferring those without side reactions. Each saddle has a negative curvature in DFT, and was followed down on both sides. A lower path, or another reaction altogether, may exist.", "clusters": "A value “on a cluster” is the slab's in ωB97M-V, plus the named method's less ωB97M-V's on C3H17AlO3Si2, which is cut from each structure around the reacting atoms, with H on its 8 cut bonds. A gas is its own cluster. Those runs are our DFT code's, all-electron and scalar-relativistic, with the functionals in x2c-TZVPPall with added diffuse functions, and with no counterpoise correction. CCSD(T) is on restricted Hartree–Fock orbitals, with a frozen core and frozen natural orbitals, in x2c-TZVPPall, and MP2 adds the step to x2c-QZVPPall with diffuse functions, without extrapolating. Whatever the cluster leaves out, such as most of a molecule's binding by dispersion, stays the hybrid's. As a test of the cut, the change from r²SCAN+rVV10 to ωB97M-V in the barrier differs by 0.00 eV between cluster and slab, or 0% of that value.", "zero_point_terms": "They are harmonic, from the vibrations of 14 atoms at and around the reacting bonds, with all the others held. Each is for r²SCAN+rVV10's own states, and needn't suit a method whose value is between others.", "warnings": "The optimiser's points go through the program's interface for dynamics, which can warn of a trajectory's energy whenever the search jumps to an unrelated structure. A real change of electronic state at a given structure shows against its single point, and is then listed as a doubt."}, "known_errors": ["This sort of step hasn't been checked against measurements. Where 17 of our saddles' energies from the gas were set against experiments, mostly for small molecules on silicon and metals, r²SCAN+rVV10 was off by 0.38 eV on average (70% of their mean size), and too low in 16. On the same structures the error was 0.30 eV (55%) in rev-vdW-DF2, 0.28 eV (51%) in RPBE.", "In 97 random steps of this kind, searched with one potential, a second search with twice the tries found a path more than 0.1 eV lower, or one with no barrier, in 16, where barriers averaged 0.9 eV. Three slower ones hadn't ended, and neither search can find a mechanism that wasn't among its routes.", "On our structures, mostly of non-metals, VASP's single points repeated 133 of r²SCAN+rVV10's barriers to 0.008 eV on average (1% of their mean size), and 159 reaction energies to 0.012 eV (1%). A finer k-mesh moved such values by under 0.01 eV on average (under 1%), and by 0.17 eV at most.", "Energies are electronic ones, extrapolated to no smearing, with no zero-point, thermal or entropy terms and no spin–orbit coupling. They hold for this slab and coverage, and the slab's size wasn't varied for this case."], "reacting_bonds": {"site_and_mechanism": "from a CH₃ bonded to one C", "bonds_to_form": ["Al112–H123"], "bonds_to_break": ["C120–H123"], "bonds_free_to_break_or_stay": ["Al112–C121"]}, "outcome": "One saddle was found on the path.", "values": [{"quantity": "barrier", "definition": "The energy of the saddle less that of the surface before the step. The path itself starts 0.05 eV above the latter, and no barrier between those two was calculated.", "eV": {"r²SCAN+rVV10": 2.01, "CCSD(T) on a cluster": 2.24, "HSE06-D3(BJ)": 2.05, "rev-vdW-DF2": 1.86, "RPBE": 1.67, "ωB97M-V": 2.2}, "agreement": "The slab's 4 methods with dispersion span 0.34 eV, or 17% of r²SCAN+rVV10's value.", "zero_point_term_to_add_eV": {"r²SCAN+rVV10": -0.15}}, {"quantity": "reverse barrier", "definition": "The energy of the saddle less that of the path's end.", "eV": {"r²SCAN+rVV10": 0.52, "CCSD(T) on a cluster": 0.79, "HSE06-D3(BJ)": 0.58, "rev-vdW-DF2": 0.52, "RPBE": 0.48, "ωB97M-V": 0.75}, "agreement": "The slab's 4 methods with dispersion span 0.23 eV, or 44% of r²SCAN+rVV10's value.", "zero_point_term_to_add_eV": {"r²SCAN+rVV10": -0.01}}, {"quantity": "reaction energy", "definition": "The energy of the products apart less that of the surface before the step. It's negative where the step releases energy. The surface after was relaxed from this path's end, and may not be in its lowest form.", "eV": {"r²SCAN+rVV10": 1.7, "CCSD(T) on a cluster": 1.59, "HSE06-D3(BJ)": 1.71, "rev-vdW-DF2": 1.54, "RPBE": 1.11, "ωB97M-V": 1.64}, "agreement": "The slab's 4 methods with dispersion agree on the sign, and span 0.17 eV, or 10% of r²SCAN+rVV10's value. RPBE, without dispersion, has the same sign as r²SCAN+rVV10.", "zero_point_term_to_add_eV": {"r²SCAN+rVV10": -0.2}}, {"quantity": "reaction energy to the lowest product found", "definition": "The same equation's energy, to the lowest product of a separate search over sites and conformers, which a learned potential proposed and DFT relaxed. No path to that product was calculated. This case's series take this value. Its route or site, before it relaxed: from a CH₃ bonded to one C. In it Al112 is bonded to H117, O98, C121 and O104; H117 is bonded to Al112.", "eV": {"r²SCAN+rVV10": 1.42, "HSE06-D3(BJ)": 1.46, "rev-vdW-DF2": 1.23, "RPBE": 0.86, "ωB97M-V": 1.36}, "agreement": "The slab's 4 methods with dispersion agree on the sign, and span 0.23 eV, or 16% of r²SCAN+rVV10's value. RPBE, without dispersion, has the same sign as r²SCAN+rVV10."}, {"quantity": "reaction energy before anything leaves", "definition": "The energy of the path's end less that of the surface before the step.", "eV": {"r²SCAN+rVV10": 1.48, "CCSD(T) on a cluster": 1.46, "HSE06-D3(BJ)": 1.48, "rev-vdW-DF2": 1.35, "RPBE": 1.19, "ωB97M-V": 1.45}, "agreement": "The slab's 4 methods with dispersion agree on the sign, and span 0.13 eV, or 9% of r²SCAN+rVV10's value. RPBE, without dispersion, has the same sign as r²SCAN+rVV10.", "zero_point_term_to_add_eV": {"r²SCAN+rVV10": -0.13}}, {"quantity": "desorption energy of what leaves", "definition": "The energy of the products apart less that of the path's end. It includes the surface's relaxation afterwards, and no barrier to it was searched for.", "eV": {"r²SCAN+rVV10": 0.22, "CCSD(T) on a cluster": 0.13, "HSE06-D3(BJ)": 0.23, "rev-vdW-DF2": 0.19, "RPBE": -0.08, "ωB97M-V": 0.19}, "agreement": "The slab's 4 methods with dispersion agree on the sign, and span 0.04 eV, or 18% of r²SCAN+rVV10's value. RPBE, without dispersion, has the opposite sign to r²SCAN+rVV10.", "zero_point_term_to_add_eV": {"r²SCAN+rVV10": -0.06}}], "rate_constants": {"about": "log₁₀ of rates in s⁻¹ over one saddle at one site, by harmonic transition-state theory. Each takes its method's energies, and r²SCAN+rVV10's quantum vibrations of the atoms that the zero-point terms cover, with those under 50 cm⁻¹ raised to that. The spread is that of the methods with dispersion. It isn't the whole error, since tunnelling, other paths, anharmonic motion and the other atoms' entropy are left out. None is given where a barrier is too low for the theory, or from a molecule that the method binds by under 3kT. They haven't been checked against measurements, and aren't rates of growth or etching.", "tables": [{"of": "From the surface before the step over the saddle.", "rates": [{"celsius": 100, "log10_per_second": {"r²SCAN+rVV10": -12.3, "CCSD(T) on a cluster": -15.5, "HSE06-D3(BJ)": -12.9, "rev-vdW-DF2": -10.3, "RPBE": -7.8, "ωB97M-V": -14.9}, "spread_in_decades": 5.2}, {"celsius": 200, "log10_per_second": {"r²SCAN+rVV10": -6.9, "CCSD(T) on a cluster": -9.4, "HSE06-D3(BJ)": -7.4, "rev-vdW-DF2": -5.4, "RPBE": -3.3, "ωB97M-V": -8.9}, "spread_in_decades": 4.0}, {"celsius": 300, "log10_per_second": {"r²SCAN+rVV10": -3.3, "CCSD(T) on a cluster": -5.4, "HSE06-D3(BJ)": -3.7, "rev-vdW-DF2": -2.1, "RPBE": -0.4, "ωB97M-V": -5.0}, "spread_in_decades": 3.3}, {"celsius": 400, "log10_per_second": {"r²SCAN+rVV10": -0.8, "CCSD(T) on a cluster": -2.6, "HSE06-D3(BJ)": -1.2, "rev-vdW-DF2": 0.2, "RPBE": 1.6, "ωB97M-V": -2.3}, "spread_in_decades": 2.8}]}, {"of": "Backwards from the path's end over the saddle. The molecule can desorb instead, so this doesn't rank gases by how readily they react.", "rates": [{"celsius": 100, "log10_per_second": {"r²SCAN+rVV10": 5.3, "CCSD(T) on a cluster": null, "HSE06-D3(BJ)": 4.6, "rev-vdW-DF2": 5.4, "RPBE": null, "ωB97M-V": 2.2}}, {"celsius": 200, "log10_per_second": {"r²SCAN+rVV10": 6.7, "CCSD(T) on a cluster": null, "HSE06-D3(BJ)": 6.2, "rev-vdW-DF2": 6.8, "RPBE": null, "ωB97M-V": 4.3}}, {"celsius": 300, "log10_per_second": {"r²SCAN+rVV10": 7.7, "CCSD(T) on a cluster": null, "HSE06-D3(BJ)": 7.2, "rev-vdW-DF2": null, "RPBE": null, "ωB97M-V": null}}]}]}, "states": {"about": "All of these are r²SCAN+rVV10's, unless a key names another method. An atom's number is its place in the cell, and a bonded neighbour is any atom within about 1.3 times the sum of the covalent radii, which at a saddle can be a mere contact. Energies count from the surface before the step, with any arriving gas far away. An imaginary wavenumber is from DFT's curvature along a direction that the optimiser's model gave, so its size is a lower limit. Stiff vibrations are the harmonic ones above 1300 cm⁻¹, of the atoms around the reacting bonds alone. A slab's gap and edges are those of the whole thin slab at its k-points, surface states and underside included, so they aren't the material's own. Where a molecule has no bound empty level, its LUMO is a state of its box. The dipole is the whole cell's, and is positive where its positive end is on top.", "in_order": [{"state": "the surface before the step", "is": "a minimum", "energy_eV": 0.0, "lengths_Å": {"Al112–H123": 3.12, "C120–H123": 1.09, "Al112–C121": 1.96}, "bonded_neighbours_Å": {"Al112": "O98 1.75, O104 2.01, C121 1.96, C114 1.97", "C120": "H124 1.09, H123 1.09, H122 1.09, C121 1.54", "C121": "H125 1.10, H126 1.10, C120 1.54, Al112 1.96", "H123": "C120 1.09"}, "bader_charges_e": {"Al112": 2.46, "C120": 0.06, "C121": -0.67, "H123": -0.03}, "gap_eV": {"r²SCAN+rVV10": 4.29, "HSE06-D3(BJ)": 5.12}, "band_edges_from_the_vacuum_eV": {"r²SCAN+rVV10": {"highest_filled": -5.91, "lowest_empty": -1.62}, "HSE06-D3(BJ)": {"highest_filled": -6.53, "lowest_empty": -1.41}}, "dipole_e_Å": -0.13}, {"state": "the path's start", "is": "a minimum", "energy_eV": 0.05, "lengths_Å": {"Al112–H123": 3.17, "C120–H123": 1.09, "Al112–C121": 1.96}}, {"state": "the saddle", "is": "a saddle", "energy_eV": 2.01, "lengths_Å": {"Al112–H123": 1.68, "C120–H123": 1.71, "Al112–C121": 2.08}, "angles_deg": {"C120–H123–Al112": 84, "C121–Al112–H123": 86}, "imaginary_wavenumber_per_cm": 645, "bonded_neighbours_Å": {"Al112": "H123 1.68, O98 1.73, C114 1.95, C121 2.08, C120 2.26", "C120": "H124 1.08, H122 1.08, C121 1.40, Al112 2.26", "C121": "H125 1.08, H126 1.09, C120 1.40, Al112 2.08", "H123": "Al112 1.68"}, "bader_charges_e": {"Al112": 2.42, "C120": -0.09, "C121": -0.43, "H123": -0.54}, "gap_eV": {"r²SCAN+rVV10": 4.12, "HSE06-D3(BJ)": 4.94}, "dipole_e_Å": 0.26, "other_bonds_since_the_reactants": "O104–Al112 parted"}, {"state": "the path's end", "is": "a minimum", "energy_eV": 1.48, "lengths_Å": {"Al112–H123": 1.61, "C120–H123": 2.89, "Al112–C121": 2.44}, "bonded_neighbours_Å": {"Al112": "H123 1.61, O98 1.70, C114 1.96, C121 2.44, C120 2.53", "C120": "H124 1.08, H122 1.09, C121 1.34, Al112 2.53", "C121": "H125 1.08, H126 1.09, C120 1.34, Al112 2.44", "H123": "Al112 1.61"}, "bader_charges_e": {"Al112": 2.41, "C120": -0.12, "C121": -0.18, "H123": -0.75}, "gap_eV": {"r²SCAN+rVV10": 4.17, "HSE06-D3(BJ)": 5.2}, "dipole_e_Å": 0.45, "other_bonds_since_the_reactants": "O104–Al112 parted"}, {"state": "the surface after the step", "is": "a minimum", "lengths_Å": {"Al112–H123": 1.61}, "stiff_vibrations_per_cm": [1449, 1806, 2981, 3018, 3622], "bonded_neighbours_Å": {"Al112": "H123 1.61, O98 1.72, O105 2.03, C114 1.96", "H123": "Al112 1.61"}, "bader_charges_e": {"Al112": 2.45, "H123": -0.76}, "gap_eV": {"r²SCAN+rVV10": 5.01, "HSE06-D3(BJ)": 5.78}, "band_edges_from_the_vacuum_eV": {"r²SCAN+rVV10": {"highest_filled": -6.45, "lowest_empty": -1.44}, "HSE06-D3(BJ)": {"highest_filled": -7.07, "lowest_empty": -1.29}}, "dipole_e_Å": 0.07, "other_bonds_since_the_reactants": "O105–Al112 formed, and O104–Al112 parted"}, {"state": "the leaving gas", "is": "a molecule of C₂H₄", "stiff_vibrations_per_cm": [1382, 1472, 1684, 3120, 3138, 3196, 3225], "bonded_neighbours_Å": {"C120": "H122 1.08, H124 1.08, C121 1.32", "C121": "H125 1.08, H126 1.08, C120 1.32"}, "bader_charges_e": {"C120": -0.03, "C121": -0.03}, "homo_lumo_gap_eV": {"r²SCAN+rVV10": 6.24, "HSE06-D3(BJ)": 7.1}}]}, "structures": {"about": "Positions in Å of the reacting groups and the atoms that hold them, with the vacuum along +z. The slab is periodic in its plane, so two bonded atoms may be printed a cell apart. The minima and saddles are r²SCAN+rVV10's.", "the path's start": "O98 1.59 11.35 13.83; O104 4.59 11.42 14.05; Al112 2.84 11.41 15.05; C114 2.96 13.11 16.03; C120 4.32 9.62 16.91; C121 3.06 9.73 16.03; H122 5.24 9.71 16.32; H123 4.36 10.41 17.66; H124 4.39 8.67 17.44; H125 2.17 9.59 16.67; H126 3.03 8.88 15.33", "the saddle": "O98 1.32 11.28 13.81; O104 5.01 11.67 14.30; Al112 1.52 10.78 15.46; C114 1.05 12.08 16.84; C120 2.16 8.63 15.76; C121 0.77 8.86 15.76; H122 2.68 8.26 14.89; H123 3.04 10.09 15.62; H124 2.69 8.47 16.70; H125 0.23 8.84 16.70; H126 0.21 8.61 14.86", "the path's end": "O98 1.22 11.26 13.78; O104 4.89 11.62 14.27; Al112 1.43 11.68 15.42; C114 -0.16 12.05 16.48; C120 2.87 9.67 15.94; C121 1.60 9.39 16.24; H122 3.27 9.55 14.94; H123 2.77 12.55 15.70; H124 3.58 9.99 16.70; H125 1.22 9.45 17.26; H126 0.91 9.02 15.49"}, "run_times": ["search for the lowest product with the learned potential PET-MAD and D3(BJ), 2 runs (126 to 134 atoms): 336 to 508 s each on 16 vCPUs (AMD EPYC, Intel Xeon).", "first guesses at the step's saddles with the learned potential PET-MAD and D3(BJ), 2 runs (126 to 134 atoms): 362 to 414 s each on 16 vCPUs (AMD EPYC, Intel Xeon).", "relaxations with a learned potential, and not DFT, 2 runs (120 to 126 atoms): 6 to 62 s each on one shared H100.", "checks of the proposed structures with the learned potential PET-MAD and D3(BJ), 3 runs (126 to 134 atoms): 45 to 145 s each on 8 vCPUs (AMD EPYC, Intel Xeon).", "r²SCAN+rVV10 relaxation in our DFT code, with the learned potential PET-MAD choosing the steps, 11 runs (112 to 126 atoms): 32 to 319 s each on 16 vCPUs (AMD EPYC, Intel Xeon).", "r²SCAN+rVV10 single point in our DFT code, with a search for lower electronic states, 14 runs (112 to 126 atoms): 43 to 271 s each on 16 vCPUs (AMD EPYC, Intel Xeon).", "r²SCAN+rVV10 relaxation of a molecule in our DFT code, with the learned potential PET-MAD choosing the steps, 2 runs (6 to 22 atoms): 64 to 222 s each on 8 vCPUs (AMD EPYC, Intel Xeon).", "r²SCAN+rVV10 single point of a molecule in our DFT code, with a search for lower electronic states, 2 runs (6 to 22 atoms): 40 to 86 s each on 8 vCPUs (AMD EPYC, Intel Xeon).", "search for the step's paths with the learned potential PET-MAD and D3(BJ) (126 atoms): 3,308 s on 16 vCPUs (AMD EPYC).", "searches for saddles and their ends with a learned potential, and not DFT, 3 runs (126 atoms): 31 to 96 s each on one shared H100.", "turning groups about their bonds, with no energies: 3 s on 4 vCPUs (AMD EPYC).", "r²SCAN+rVV10 search for saddles and their ends in our DFT code, with the learned potential PET-MAD choosing the steps (126 atoms): 2,353 s on 16 vCPUs (AMD EPYC).", "rev-vdW-DF2 single point in our DFT code, with a search for lower electronic states, 2 runs (120 to 126 atoms): 49 to 154 s each on 16 vCPUs (AMD EPYC, Intel Xeon).", "RPBE single point in our DFT code, with a search for lower electronic states, 2 runs (120 to 126 atoms): 40 to 105 s each on 16 vCPUs (Intel Xeon).", "HSE06-D3(BJ) single point in our DFT code, with a search for lower electronic states (120 atoms): 17 s on one H100.", "ωB97M-V single point in our DFT code, with a search for lower electronic states (120 atoms): 38 s on one H100.", "rev-vdW-DF2 single point of a molecule in our DFT code, with a search for lower electronic states (6 atoms): 24 s on 8 vCPUs (Intel Xeon).", "RPBE single point of a molecule in our DFT code, with a search for lower electronic states (6 atoms): 13 s on 8 vCPUs (Intel Xeon).", "HSE06-D3(BJ) single point of a molecule in our DFT code, with a search for lower electronic states (6 atoms): 27 s on 8 vCPUs (Intel Xeon).", "ωB97M-V single point of a molecule in our DFT code, with a search for lower electronic states (6 atoms): 159 s on 8 vCPUs (Intel Xeon).", "HSE06-D3(BJ) single point in our DFT code, with a search for lower electronic states (126 atoms): 14 s on one H200.", "ωB97M-V single point in our DFT code, with a search for lower electronic states (126 atoms): 25 s on one H200.", "rev-vdW-DF2 single points on 3 structures in our DFT code, with a search for lower electronic states (126 atoms): 223 s on 16 vCPUs (AMD EPYC).", "RPBE single points on 3 structures in our DFT code, with a search for lower electronic states (126 atoms): 365 s on 16 vCPUs (Intel Xeon).", "HSE06-D3(BJ) single points on 3 structures in our DFT code, with a search for lower electronic states (126 atoms): 48 s on one H100.", "ωB97M-V single points on 3 structures in our DFT code, with a search for lower electronic states (126 atoms): 6,859 s on 16 vCPUs (Intel Xeon).", "r²SCAN+rVV10 force constants by finite differences in our DFT code, 4 runs (120 to 126 atoms): 437 to 2,060 s each on 16 vCPUs (AMD EPYC, Intel Xeon).", "r²SCAN+rVV10 force constants by finite differences in our DFT code (6 atoms): 198 s on 8 vCPUs (Intel Xeon).", "single points of a molecule or a capped cluster in HSE06-D3(BJ), ωB97M-V, r²SCAN+rVV10, in a triple-zeta basis, in our DFT code, 5 runs (6 to 26 atoms): 3 to 24 s each on 8 vCPUs (AMD EPYC, AMD EPYC 9755).", "CCSD(T) of a molecule or a capped cluster in a triple-zeta basis, with MP2 in a quadruple-zeta one, in our DFT code, 4 runs (20 to 26 atoms): 198 to 296 s each on 16 vCPUs (AMD EPYC, Intel Xeon, Intel Xeon 6975P-C).", "CCSD(T) of a molecule or a capped cluster in a triple-zeta basis, with MP2 in a quadruple-zeta one, in our DFT code (6 atoms): 8 s on 8 vCPUs (AMD EPYC)."]}